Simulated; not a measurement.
{"property": "charge levels of a point defect", "host": "zinc-blende GaSb", "formula": "GaSb", "space_group": "F-43m", "defect": "Ga on a site of Sb", "symbol": "Ga_Sb", "method": "The defects' values and the gaps are calculated by DFT, and not measured. The main ones are the hybrid HSE06's, with r²SCAN's beside them where those were obtained. The program is the DFT code, a plane-wave PAW code, at 420 eV, with one mean-value k-point in each supercell. In every functional the cell is held at r²SCAN's lattice, and the host's sites and the distances between them are r²SCAN's. At each charge r²SCAN relaxed many starts in the small cell (sites, bonds made or broken, spins and random moves), and the best of those in the main cell. HSE06 then relaxed the best few at the charges that might be stable, with further starts where a carrier might settle on one atom. In the main cell the lowest states' energies add r²SCAN's change from that k-point to a 2×2×2 mesh. Charged cells have Kumagai and Oba's correction (Phys. Rev. B 89, 195205), by our own code, with the static permittivity. Band edges are the perfect crystal's in the same functional, a hybrid's from a coarse mesh plus r²SCAN's change to a fine one, and they aren't shifted to the measured gap. As a check of the size, r²SCAN's lowest structures were relaxed again in the large cell. There is no spin–orbit coupling, dispersion term or vibrational energy. Each run's spin is collinear and fixed. Open shells with no net spin were tried only on dangling bonds in a covalent crystal, or where some moments had turned over by themselves. Holes on separate anions were mostly tried only with parallel spins, so their net spin is undecided.", "known_error": "Against 60 measured levels of pairs, most of them in Si and none a deep one in an oxide, this method's HSE06 missed by 0.09 eV on average and by at most 0.42, so close levels or spins may be in the wrong order, and 14 of the 60 came out metastable or at or beyond a band's edge. Against 18 measured binding energies HSE06 missed by 0.21 eV on average and by at most 0.74, nearly always binding too strongly. Other functionals' values weren't checked against measurements. Levels in wide-gap oxides and nitrides are probably less sure, since they move with the share of exact exchange. The large cell moved about 95% of r²SCAN's levels and bindings by 0.09 eV or less, though it tends to move a layered host's further. Searching 61 defects again, with three times the random moves, found a lower state in HSE06 for 5 of them, by 0.2 to 0.5 eV, and at 7 of 183 stable charges.", "definitions": "Each charge has the lowest sites, shape and spin that were found for it, so a level may join states on unlike sites. Levels are thermodynamic. Stable charges, structures and unlabelled values are HSE06's. A level at or just beyond an edge is of a localised state, and may lie inside the real gap, above all where HSE06's is too narrow. Another functional's values are for the same charges, from its own valence band, and may lie outside its own gap. They're left out where no such state was obtained in it, or its lowest isn't counted. A state isn't counted if a carrier has over 30% of its weight spread on the far half of the atoms, so shallow, hydrogen-like levels are missing, and such a donor or acceptor shows as charged across the gap. Nor is one in which the host breaks down at an extreme charge, by joining its anions with more holes than the parts bring or by further atoms leaving their sites, though most that have a milder charge's shape do count, as do most pairs with v_O at +2. Such states weren't searched in full. A state's energy is its cell's less the perfect cell's, with its electrons exchanged at the valence band's top and no reservoir for its atoms. Its nearest atoms are in Å from its middle. An atom's moment is the spin in its share of the cell, which can be a neighbour's dangling bond's. A small v is a vacancy.", "notes_with_values_in_HSE06_unless_they_name_another_method": ["Some of these results are doubtful; see the notes after them."], "band_gap_eV": {"HSE06": 0.76, "r2SCAN": 0.41}, "stable_charges_in_HSE06": [0, -1, -2], "charge_transition_levels": [{"transition": "(0/-1)", "above_valence_band_eV": {"HSE06": 0.09}, "below_conduction_band_in_HSE06_eV": 0.67}, {"transition": "(-1/-2)", "above_valence_band_eV": {"HSE06": 0.23}, "below_conduction_band_in_HSE06_eV": 0.53}], "states": [{"method": "HSE06", "charge": 0, "stable_for_fermi_levels_eV": [0.0, 0.09], "net_spin_μB": 0, "structure": "One Ga lies on a 4-fold site of Sb, with 4 Ga at 2.44 to 2.63 Å.", "energy_eV": {"HSE06": 2707.043}, "of_which_Kumagai_Oba_correction_eV": 0, "nearest_atoms": ["Ga 0.00 0.00 0.00", "Ga 1.36 -1.49 1.36", "Ga -1.56 1.34 1.35", "Ga 1.35 1.34 -1.56", "Ga -1.54 -1.47 -1.54"]}, {"method": "HSE06", "charge": -1, "stable_for_fermi_levels_eV": [0.09, 0.23], "net_spin_μB": 1, "structure": "One Ga lies on a 4-fold site of Sb, with 4 Ga at 2.44 to 2.55 Å. Its largest moments, in μB, are 0.13 on Ga and 0.12 on Ga.", "energy_eV": {"HSE06": 2707.131}, "of_which_Kumagai_Oba_correction_eV": 0.107, "nearest_atoms": ["Ga 0.00 0.00 0.00", "Ga 1.38 -1.47 1.38", "Ga -1.50 1.36 1.37", "Ga 1.38 1.36 -1.51", "Ga -1.48 -1.45 -1.49"]}, {"method": "HSE06, with r²SCAN's change to the finer mesh in its energy", "charge": -2, "stable_for_fermi_levels_eV": [0.23, 0.76], "net_spin_μB": 0, "structure": "One Ga lies on a 4-fold site of Sb, with 4 Ga at 2.44 Å.", "energy_eV": {"HSE06": 2707.36}, "of_which_Kumagai_Oba_correction_eV": 0.32, "nearest_atoms": ["Ga 0.00 0.00 0.00", "Ga -1.40 -1.42 -1.40", "Ga 1.42 1.40 -1.40", "Ga -1.40 1.40 1.42", "Ga 1.41 -1.41 1.41"]}], "search": {"charges_tried": [-4, -3, -2, -1, 0, 1, 2], "r2SCAN_relaxations_in_the_small_cell": 215, "r2SCAN_relaxations_in_the_main_cell": 8, "HSE06_relaxations": 4}, "host_crystal": {"lattice": "relaxed in r²SCAN", "primitive_cell_Å": ["3.0663 -3.0663 0.0000", "-3.0662 0.0000 -3.0659", "3.0663 3.0663 0.0000"], "atoms_Å": ["Ga 3.0663 3.0663 0.0000", "Sb 1.5332 -1.5332 -1.5330"], "static_permittivity_in_r2SCAN_xx_yy_zz": [16.8, 16.8, 16.8], "supercells": {"small": {"atoms": 64, "nearest_image_Å": 12.3}, "main": {"atoms": 216, "nearest_image_Å": 18.4, "matrix": [[3, 6, 3], [3, 0, 3], [3, 0, -3]], "k_point": [0.23, -0.23, -0.25]}, "large": {"atoms": 384, "nearest_image_Å": 24.5}}}, "notes_on_the_results": {"notes_with_values_in_HSE06_unless_they_name_another_method": ["Ga_Sb(0) has another spin within 0.1 eV, so its spin is undecided.", "Ga_Sb(0) is at one k-point alone, with no change to the finer mesh.", "Ga_Sb(-1) is at one k-point alone, with no change to the finer mesh."]}, "run_times": ["search of many r²SCAN relaxations, four at a time, in the small cell, 7 runs (64 atoms): 653 to 2,501 s each on 16 vCPUs (AMD EPYC).", "r²SCAN relaxation, in the main cell, 8 runs: 6 to 14 s each on one H100.", "r²SCAN relaxation, in the main cell: 283 s on 16 vCPUs (AMD EPYC).", "HSE06 band edges, in the primitive cell (2 atoms): 10 s on 32 vCPUs (AMD EPYC).", "r²SCAN band edges, in the primitive cell, 2 runs (2 atoms): 6 to 26 s each on 32 vCPUs (AMD EPYC).", "HSE06 relaxation, in the main cell, 5 runs: 19 to 53 s each on one H100.", "r²SCAN single point, in the main cell on 2×2×2 k-points, 9 runs: 12 to 24 s each on one H100.", "r²SCAN single point, in the main cell, 4 runs: 5 to 9 s each on one H100.", "r²SCAN relaxation, in the large cell, 4 runs: 14 to 42 s each on one H100."]}